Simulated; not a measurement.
{"material": "amorphous Sn₇₁Hf₂₉ oxide", "family": "amorphous oxide semiconductors", "design": {"base": "Sn", "second": "Hf", "second_percent": 29, "third": null, "third_percent": 0, "fourth": null, "fourth_percent": 0}, "nominal_atomic_percent": {"Hf": 9.67, "O": 66.67, "Sn": 23.67}, "method": "One cell of this glass, which learned potentials quenched from the melt and DFT then relaxed. One cell's values scatter about the glass's. Springs kept the hot anions from pairing. So fast a quench leaves more disorder than a real glass has, and the composition may really crystallise or unmix. VASP then calculated the cells in r²SCAN+rVV10 at one k-point, without spin. A cell counts as relaxed if no force is over 0.15 eV/Å. A learned potential proposes how the ions follow a strain or a field, and directions in which it slides are pinned. That can leave one cell's modulus a fifth too high. The moduli are Voigt's averages, an upper bound. Neighbours are counted within 1.32 times the cation's usual distance to its three nearest anions, and their means are over the cations. The mean bond length averages each kind of bond's median. The formation energy is from the elements' crystals and molecules, whose runs had their own cutoff and k-meshes, with no correction. The electrons' responses are plain r²SCAN's. ε∞ is from our DFT code, by perturbation theory on a 3×3×3 mesh, with the cells as VASP had relaxed them. The ions' part of κ is VASP's, with Born charges from a finite field at one k-point. The spectrum is VASP's, of independent electrons on a 3×3×3 mesh, with the empty bands raised by HSE06's shift. Tauc's line is fitted where α is 30,000 to 200,000 per cm, and no gap is given where it ends well below the cells' lowest transitions. The index is at 633 nm, from our DFT code's ε∞, with that spectrum's dispersion.", "check_against_measurements": {"summary": "Against measurements on dense films and bulk glasses of oxides and oxynitrides, this method's mean error, and its root-mean-square error in a change, were: density 1% low and 5% (45 cases); Young's modulus 18% low and 21% (29 cases); index 1% high and 3% (34 cases); dielectric constant κ 3% low and 37% (76 cases); Tauc gap 13% low and 23% (31 cases, and 1 with no value). Over amorphous materials of all sorts, they were 1% high and 2% for 50 bond lengths, and 1% high and 13% for 53 coordination numbers. No formation energy or thermal conductivity was compared. Those cases had ε∞ from VASP's finite field at one k-point, so the index and κ with our DFT code's ε∞ haven't been compared with measurements.", "properties": {"density": {"bar": "met", "least_change_taken_as_resolved": "12%"}, "Young's modulus": {"bar": "missed, with an error in a change of 21% (23% among films), against a bar of 11% and 64% for predicting no change", "least_change_taken_as_resolved": "26%"}, "refractive index": {"bar": "missed, with an error in a change of 4.1% among films, against a bar of 3.5% and 19% for predicting no change", "least_change_taken_as_resolved": "7%"}, "dielectric constant κ": {"bar": "missed, with an error in a change of 37% (45% among films), against a bar of 15% and 90% for predicting no change", "least_change_taken_as_resolved": "57%"}, "mean bond length": {"bar": "missed, with an error in a change of 2.7% among films, against a bar of 2% and 22% for predicting no change", "least_change_taken_as_resolved": "4%"}, "mean coordination number": {"bar": "missed, with an error in a change of 13% (15% among films), against a bar of 10% and 69% for predicting no change", "least_change_taken_as_resolved": "17%"}}}, "atoms_in_the_cell": {"Hf": 10, "O": 68, "Sn": 24}, "density_g_per_cm3": 7.244, "youngs_modulus_gpa": 128.387, "mean_coordination": 6.0, "mean_bond_length_angstrom": 2.076, "formation_energy_ev_per_atom": -2.303, "static_dielectric_constant": 15.337, "refractive_index": 2.093, "bulk_modulus_gpa": 113.315, "shear_modulus_gpa": 48.959, "electronic_dielectric_constant": 4.215, "hse06_gap_between_levels_at_gamma_ev": 2.936, "failures": [], "structure_from_the_learned_potential": {"cubic_cell_side_angstrom": 10.978, "positions_angstrom": {"Hf": [[2.036, 7.672, 2.025], [9.672, 7.459, 7.434], [1.798, 1.718, 5.974], [0.365, 10.27, 7.92], [2.646, 2.026, 0.987], [6.727, 5.74, 8.173], [10.968, 0.55, 2.615], [4.867, 2.711, 3.481], [7.57, 7.93, 0.431], [2.016, 8.007, 9.263]], "O": [[1.608, 8.639, 7.268], [3.78, 7.427, 10.225], [3.29, 2.8, 4.82], [6.915, 5.191, 2.697], [6.141, 3.769, 7.249], [6.118, 8.08, 1.885], [0.42, 6.799, 2.85], [0.74, 2.851, 1.158], [2.027, 5.867, 9.066], [8.112, 5.961, 0.53], [6.54, 9.535, 7.874], [6.693, 7.096, 9.662], [6.228, 6.781, 4.701], [1.774, 1.618, 10.148], [0.533, 1.778, 4.163], [6.939, 10.778, 2.037], [10.475, 7.97, 5.395], [8.935, 1.91, 5.124], [1.25, 7.96, 0.174], [8.852, 5.867, 8.506], [1.356, 10.031, 9.742], [10.388, 0.298, 0.578], [1.139, 4.34, 3.633], [3.402, 6.572, 3.286], [3.607, 9.443, 8.763], [8.647, 9.246, 10.119], [4.932, 4.61, 4.06], [10.692, 5.531, 0.173], [10.044, 0.539, 8.97], [2.485, 5.819, 5.925], [7.795, 7.093, 6.72], [5.063, 9.437, 4.698], [9.899, 10.311, 3.898], [2.85, 0.226, 5.307], [10.773, 8.247, 9.012], [4.659, 1.345, 8.452], [2.655, 3.296, 7.471], [6.466, 2.708, 1.634], [8.456, 7.521, 3.662], [6.242, 1.739, 4.769], [2.078, 0.616, 2.364], [7.209, 4.275, 9.777], [9.238, 1.618, 2.525], [4.67, 0.519, 2.953], [5.029, 5.56, 0.98], [9.336, 8.43, 1.348], [2.213, 5.712, 1.172], [7.299, 0.871, 10.285], [3.571, 9.158, 2.039], [7.582, 9.88, 5.18], [8.414, 4.345, 5.596], [1.986, 8.592, 4.118], [0.566, 9.438, 2.136], [1.894, 0.654, 7.732], [0.103, 0.365, 6.231], [0.158, 6.169, 6.997], [3.583, 3.275, 2.145], [3.61, 3.423, 10.432], [6.043, 9.376, 10.644], [9.61, 4.608, 3.194], [4.823, 5.157, 8.939], [9.149, 2.89, 0.051], [7.917, 0.946, 7.199], [9.351, 9.61, 7.303], [0.427, 3.405, 6.225], [3.925, 0.476, 0.196], [5.27, 7.243, 7.364], [10.757, 3.637, 9.036]], "Sn": [[9.264, 4.748, 10.1], [2.937, 4.783, 4.305], [3.095, 10.251, 3.694], [0.391, 4.865, 1.85], [6.696, 4.515, 0.761], [10.794, 1.938, 10.278], [3.487, 5.437, 10.579], [7.99, 1.428, 1.048], [5.111, 10.151, 1.189], [4.411, 3.265, 8.484], [10.305, 3.331, 4.555], [5.345, 6.487, 2.897], [5.266, 8.41, 9.054], [1.408, 7.465, 5.69], [8.065, 5.734, 4.212], [10.633, 9.274, 0.013], [6.335, 10.831, 3.989], [7.392, 2.626, 6.222], [9.223, 10.957, 5.718], [3.125, 0.338, 9.263], [8.015, 10.686, 8.841], [6.332, 8.358, 6.017], [1.121, 4.586, 7.758], [10.153, 8.372, 3.292]]}}, "structure_relaxed_by_dft": {"cubic_cell_side_angstrom": 10.946, "positions_angstrom": {"Hf": [[2.043, 7.652, 2.019], [9.631, 7.45, 7.409], [1.828, 1.712, 5.945], [0.365, 10.253, 7.895], [2.668, 2.045, 0.989], [6.706, 5.723, 8.137], [0.013, 0.548, 2.598], [4.947, 2.755, 3.421], [7.545, 7.91, 0.429], [2.002, 7.968, 9.241]], "O": [[1.574, 8.593, 7.242], [3.763, 7.407, 10.222], [3.305, 2.746, 4.801], [6.872, 5.099, 2.718], [6.117, 3.756, 7.231], [6.078, 8.054, 1.87], [0.414, 6.786, 2.846], [0.746, 2.846, 1.159], [2.023, 5.847, 9.028], [8.089, 5.946, 0.55], [6.495, 9.517, 7.844], [6.668, 7.075, 9.635], [6.213, 6.789, 4.677], [1.77, 1.611, 10.14], [0.558, 1.76, 4.141], [6.953, 10.725, 2.033], [10.426, 7.957, 5.358], [8.916, 1.918, 5.117], [1.237, 7.946, 0.178], [8.817, 5.862, 8.483], [1.349, 10.01, 9.718], [10.303, 0.308, 0.583], [1.115, 4.335, 3.64], [3.376, 6.512, 3.277], [3.575, 9.404, 8.744], [8.613, 9.212, 10.067], [4.935, 4.597, 4.147], [10.668, 5.534, 0.16], [10.004, 0.557, 8.945], [2.448, 5.764, 5.922], [7.76, 7.09, 6.698], [5.034, 9.418, 4.668], [9.843, 10.295, 3.857], [2.832, 0.156, 5.331], [10.744, 8.212, 8.997], [4.664, 1.326, 8.434], [2.669, 3.287, 7.451], [6.438, 2.675, 1.635], [8.409, 7.487, 3.579], [6.236, 1.734, 4.751], [2.087, 0.609, 2.343], [7.192, 4.261, 9.736], [9.247, 1.673, 2.542], [4.666, 0.544, 2.931], [5.02, 5.531, 0.98], [9.311, 8.418, 1.328], [2.199, 5.696, 1.164], [7.273, 0.88, 10.275], [3.564, 9.125, 2.025], [7.558, 9.846, 5.162], [8.365, 4.359, 5.617], [2.0, 8.549, 4.109], [0.577, 9.422, 2.137], [1.889, 0.665, 7.718], [0.112, 0.353, 6.2], [0.122, 6.135, 6.949], [3.556, 3.316, 2.186], [3.626, 3.394, 10.428], [6.034, 9.36, 10.602], [9.566, 4.605, 3.189], [4.81, 5.143, 8.929], [9.119, 2.902, 0.061], [7.879, 0.953, 7.18], [9.324, 9.585, 7.273], [0.428, 3.372, 6.203], [3.933, 0.487, 0.199], [5.239, 7.209, 7.34], [10.734, 3.642, 9.006]], "Sn": [[9.242, 4.745, 10.066], [2.933, 4.717, 4.301], [3.09, 10.227, 3.68], [0.38, 4.867, 1.847], [6.687, 4.493, 0.753], [10.766, 1.952, 10.245], [3.476, 5.414, 10.555], [8.006, 1.412, 1.06], [5.106, 10.121, 1.184], [4.418, 3.247, 8.469], [10.292, 3.305, 4.516], [5.322, 6.456, 2.896], [5.237, 8.378, 9.029], [1.383, 7.42, 5.658], [8.037, 5.721, 4.205], [10.601, 9.259, 0.0], [6.318, 10.798, 3.971], [7.373, 2.627, 6.203], [9.203, 10.928, 5.687], [3.119, 0.337, 9.242], [7.969, 10.669, 8.813], [6.288, 8.351, 6.003], [1.127, 4.577, 7.703], [10.112, 8.354, 3.274]]}}, "run_times": ["r²SCAN response to a field in our DFT code, 4 runs (99 to 102 atoms): 32 to 34 s each on one H100."]}